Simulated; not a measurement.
{"formula": "Ba8IrAu2Zn", "space_group": "P2/m", "property": "relaxed structure and formation energy", "method": {"name": "r²SCAN", "program": "our DFT code", "known_error": "On alloys and other crystals with few anions or none in our tests, it missed measured formation enthalpies by 0.05 eV per atom and volumes by 1.5% on average. Its competing phases and elements may have used any of our builds. Put on one zero, their energies agreed within 0.13 meV per atom in nine of ten, but about one magnetic run in fifty ended in another state."}, "notes": ["The values with spin–orbit coupling rest on a further run, with no atom moved and the spins started along c. All the others leave it out. In our tests on six compounds, our DFT code and VASP differed by 0.01 eV per atom on average in the coupling's effect on the formation energy.", "The hull is built from a list of measured and predicted phases of these elements, in the same method. Most of those were relaxed by a learned potential and then loosely by DFT, which in a few left the potential's cell as it was.", "In our tests the cohesive energies of 22 transition metals missed by 0.4 eV per atom on average, and a compound carries its elements' errors in proportion.", "The states at the Fermi level are averaged over about 0.1 eV.", "A label such as Ba1 counts that element's sites, in the structure's order.", "The formation energy is relative to bcc Ba, fcc Ir, fcc Au and hcp Zn.", "Our list of phases has no other structure of this formula, so none was compared."], "caution": "Some of these results are doubtful; see the notes after them.", "structure": {"cell": {"a": 7.663, "b": 9.728, "c": 7.735, "beta": 90.55}, "sites": [["Ba", "2m", 0.2772, 0, 0.7096], ["Ba", "2n", 0.2968, 0.5, 0.6873], ["Ba", "4o", 0.2008, 0.2265, 0.1872], ["Ir", "1a", 0, 0, 0], ["Au", "2l", 0.5, 0.2452, 0.5], ["Zn", "1b", 0, 0.5, 0]], "relaxed_in": "r²SCAN", "before_relaxation": {"source": "a calculated one from the Alexandria database", "space_group": "P2/m", "cell": {"a": 7.625, "b": 9.769, "c": 7.852, "beta": 90.23}, "sites": [["Ba", "2m", 0.2596, 0, 0.691], ["Ba", "2n", 0.2773, 0.5, 0.6709], ["Ba", "4o", 0.2187, 0.2278, 0.1716], ["Ir", "1a", 0, 0, 0], ["Au", "2l", 0.5, 0.2463, 0.5], ["Zn", "1b", 0, 0.5, 0]]}}, "values": {"formation_energy_eV_per_atom": -0.369, "energy_above_hull_meV_per_atom": 34, "cohesive_energy_eV_per_atom": 3.01, "band_gap_eV": 0.0, "states_at_fermi_level_per_eV_per_atom": 0.66, "unenhanced_sommerfeld_coefficient_mJ_per_K2_per_mol_of_atoms": 1.55, "density_g_per_cm3": 5.04, "volume_Å3_per_atom": 48.04, "magnetic_order": "antiferromagnetic", "kind_of_order_is_decided_in_this_method": true, "net_moment_μB_per_formula_unit": 0.0, "formation_energy_with_spin_orbit_eV_per_atom": -0.355, "band_gap_with_spin_orbit_eV": 0.0, "states_at_fermi_level_with_spin_orbit_per_eV_per_atom": 0.66, "dimensions_of_bonding": 3, "is_polar": false, "nearest_neighbours_Å": {"Ba–Ir": 3.05, "Ba–Au": 3.27, "Ba–Zn": 3.34}, "neighbours": {"Ba1": "1 Ir at 3.11 Å and 2 Au at 3.36 Å", "Ba2": "2 Au at 3.27 Å and 1 Zn at 3.34 Å", "Ba3": "1 Ir at 3.05 Å, 1 Au at 3.32 Å and 1 Zn at 3.39 Å", "Ir": "6 Ba (4 at 3.05 and 2 at 3.11 Å) [octahedron]", "Au": "6 Ba (2 at 3.27, 2 at 3.32 and 2 at 3.36 Å) [octahedron, angles 82 to 94°]", "Zn": "6 Ba (2 at 3.34 and 4 at 3.39 Å) [octahedron, angles 77 to 103°]"}, "lowest_mixture_of_other_formulas": [{"formula": "Ba6Ir", "space_group": "Pnma", "share_of_atoms": 0.389, "formation_energy_eV_per_atom": -0.181, "structure_is_from": "Alexandria"}, {"formula": "Ba2Au", "space_group": "Fd-3m", "share_of_atoms": 0.333, "formation_energy_eV_per_atom": -0.562, "structure_is_from": "Alexandria"}, {"formula": "Ba3Au2", "space_group": "R-3", "share_of_atoms": 0.139, "formation_energy_eV_per_atom": -0.657, "structure_is_from": "the Materials Project"}, {"formula": "BaIrZn3", "space_group": "Imma", "share_of_atoms": 0.139, "formation_energy_eV_per_atom": -0.393, "structure_is_from": "OQMD"}], "energy_above_that_mixture_meV_per_atom": 34}, "notes_on_the_results": {"notes": ["DFT reaches this structure both by itself and after a learned potential has taken the relaxation's first steps. No distortion of lower symmetry was looked for, except any that an order of spins or orbitals brings, so the crystal may be unstable against one.", "DFT often gives a metal weak moments that the real one lacks, so this one's may not be real."]}, "run_times": {"relaxation_and_ground_state": ["The learned potential PET-MAD, first guess at the structure, which DFT may not use (12 atoms): 13 s on 4 vCPUs (AMD EPYC).", "Our DFT code, r²SCAN single point, 3 runs (12 atoms): from 20 s (60 k-points, light settings) to 2.1 min (3×3×3 k-mesh, spin-polarised) on 4 vCPUs (AMD EPYC), summing to 3.7 min.", "Our DFT code, r²SCAN single point, 13 runs (spin-polarised, light settings): from 27 s (12 atoms, 72 k-points) to 83 s (24 atoms, 36 k-points) on 16 vCPUs (AMD EPYC), summing to 11 min.", "Our DFT code, r²SCAN relaxation, 11 runs: from 19 s (12 atoms, 150 k-points, 2 steps) to 4.8 min (24 atoms, 36 k-points, spin-polarised, 8 steps) on 16 vCPUs (AMD EPYC), summing to 24 min.", "Our DFT code, r²SCAN single point with band energies (24 atoms, 96 k-points, bands at 93 k-points, spin-polarised): 6.4 min on 16 vCPUs (AMD EPYC).", "Our DFT code, r²SCAN single point with density of states (24 atoms, 16 k-points, 128-point k-mesh for the density of states, spin-polarised): 93 s on 16 vCPUs (AMD EPYC).", "Our DFT code, r²SCAN+SOC single point with density of states (24 atoms, 16 k-points, 128-point k-mesh for the density of states): 4.5 min on 16 vCPUs (AMD EPYC).", "Together these used 13 vCPU-hours."]}}